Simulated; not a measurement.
{"formula": "KGeIO6", "space_group": "P312", "property": "elastic stiffness", "method": {"name": "r²SCAN, from the stresses under strains of about 1% with the atoms relaxed, at 0 K", "program": "dft", "known_error": "In our tests of r²SCAN on semiconductors and insulators without moments, the bulk modulus was typically 6% from the measured one (167 crystals), and the shear modulus 4%, mostly too high (57)."}, "notes": ["The constants are the independent ones, in Voigt's notation, with x along a and y in the plane of a and b.", "The first three moduli are a polycrystal's, as Hill's means of Reuss's and Voigt's bounds, and they give the sound speeds and the Debye temperature. The hydrostatic bulk modulus is a single crystal's, in the limit of zero pressure. The minimum conductivity is Cahill's estimate of what vibrations alone would carry in the same solid fully disordered, at high temperature, and isn't the crystal's.", "An elastically stable crystal can still have unstable vibrations.", "The values leave out spin–orbit coupling.", "The remaining notes are on the crystal's structure and ground state.", "The gap in r²SCAN is typically 20 to 30% too narrow, by our tests."], "caution": "Some of these results are doubtful; see the notes after them.", "structure": {"cell": {"a": 5.028, "c": 6.05}, "sites": [["K", "1a", 0, 0, 0], ["Ge", "1d", "1/3", "2/3", 0.5], ["I", "1f", "2/3", "1/3", 0.5], ["O", "6l", 0.3822, 0.002, 0.6764]], "relaxed_in": "r²SCAN", "starting_structure": "a calculated one, made by putting other elements into a structure from the Materials Project or the Crystallography Open Database and relaxing it with the learned potential PET-OMat"}, "values": {"bulk_modulus_GPa": 63.8, "shear_modulus_GPa": 33.4, "young_modulus_GPa": 85.4, "poisson_ratio": 0.28, "elastically_stable": true, "elastic_constants_GPa": {"C11": 203, "C12": 88.6, "C13": 20.2, "C33": 55.1, "C44": 17.3, "C15": -7.0}, "density_g_per_cm3": 4.19, "hydrostatic_bulk_modulus_GPa": 47.5, "bulk_modulus_bounds_GPa": [47.5, 80.0], "shear_modulus_bounds_GPa": [26.3, 40.6], "universal_anisotropy_index": 3.4, "bulk_over_shear_modulus": 1.91, "young_moduli_along_x_y_z_GPa": [157, 157, 52.3], "linear_compressibilities_along_x_y_z_per_TPa": [2.28, 2.28, 16.5], "longitudinal_sound_speed_km_per_s": 5.08, "transverse_sound_speed_km_per_s": 2.82, "mean_sound_speed_km_per_s": 3.14, "debye_temperature_K": 382, "minimum_lattice_thermal_conductivity_W_per_m_K": 0.99}, "ground_state": {"method": "r²SCAN", "program": "dft", "energy_above_hull_meV_per_atom": 6, "magnetic_order": "none"}, "notes_on_the_results": {"notes": ["The crystal is so anisotropic that its polycrystal's moduli are only a rough guide."]}, "run_times": {"this_property": ["r²SCAN relaxation in a fixed cell for the elastic constants, 4 runs (9 atoms, 180 k-points): from 13 s (5 steps) to 22 s (6 steps) on 16 vCPUs (Intel Xeon), summing to 67 s.", "r²SCAN relaxation in a fixed cell for the elastic constants (9 atoms, 180 k-points, 1 step): 13 s on 4 vCPUs (Intel Xeon).", "Together these used 19 vCPU-minutes."]}}